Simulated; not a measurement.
{"property": "binding of a point defect to a dislocation", "host": "GaP", "host_structure": "zinc-blende", "dislocation": "Lomer edge dislocation", "burgers_vector": "1/2⟨110⟩, 3.86 Å long", "line": "⟨110⟩", "glide_plane": "{001}", "core": "Ga core", "form": "5/7 ring (rings as seen along the line)", "defect": "As in place of P", "series": ["Substitutes for P, and its vacancy, at the Lomer edge dislocation (Ga core) in GaP, by defect", "As in place of P at the dislocations of GaP, by dislocation"], "definition": "The defect's energy in the perfect crystal less that at its best place found at the core, each over the same cell without it, so that a positive value means attraction. The defect is defined by the atoms added and removed, and may take any shape. The main value has the Fermi level at the middle of each method's own gap, and on each side the charge that HSE06 makes stable there, among those found. The cores' own bands keep their filling.", "cell": "A periodic cell of 560 atoms, 15.4 Å long along the line, has two straight dislocations of opposite sign. Each lies 19 Å from the nearest other, and the cell was strained to cancel its mean stress, except along the line. The two cores are chemically unlike, and can carry opposite charges, which shifts each one's electrostatic potential. One dislocation takes the defect.", "method": "Plane-wave PAW DFT in our DFT code, at 0 K, with no vibrations or spin–orbit coupling. Every run has a cutoff of 330 eV (the middle of its fade, and below the program's default for many elements) and Gaussian smearing of 0.01 eV. r²SCAN relaxed the structures, at its own lattice. The values in HSE06 and a dielectric-dependent r²SCAN hybrid (10.7% exact exchange, which is 1/ε∞ in r²SCAN) are single points on those. Each supercell's energy follows our DFT code's search for lower electronic states, magnetic ones included. The reference is a perfect supercell of 576 atoms with the same length along the line. Forces are under 0.02 eV/Å, at the k-point (¼, ¼, ¼). Charged cells have Kumagai and Oba's correction, with r²SCAN's static permittivity (a mean of 11.4), and the two cells are aligned by the potential at the atoms farthest from the cores. A charge counts only where our own test finds its carriers bound to the defect, and not spread through the cell or along a core. A carrier that only a hybrid's own relaxation would trap is missed.", "search": "At the core the learned potential PET-MAD made 54 relaxations, from unlike sites and from random leaps. At each charge of the main search another learned potential relaxed 32 starts. DFT relaxed 12 structures: the lowest of those and some sites picked for their strain or bonding, and at other charges its own lowest and some with a bond opened. The perfect crystal was searched likewise, with 3 in DFT.", "known_errors": "This kind of calculation missed its small check against measurements. In Si, r²SCAN binds neutral O 44% and neutral B 90% more strongly than measured, and neutral Au 53% more weakly, though measurements average over sites. A weaker check of sites, mostly against images of nitride alloys, passed with 9 of 10: in eight cases in GaN, AlN and diamond (four from one experiment) r²SCAN puts the solute on the observed side of the core, as its size alone would, and in GaN it picks the dislocation that gathers more Al, but not the one that gathers more Mg. Binding energies in other hosts, and the charge levels, are unchecked. In 15 repeats, a cell with 1.8 times the atoms changed r²SCAN's binding by 0.025 eV (3%) on average, and by up to 0.08 eV (20%) for a charged dopant in GaAs. In 5, a longer line changed it by 0.016 eV (1%) on average. In 29 random cases, two searches from different seeds, one twice as wide and neither with exchanges of atoms, gave main values within 0.05 eV in 25. For a vacancy and an interstitial in SiC they differed by 0.6 and 0.7 eV (19 and 66%). In 6 cases the energy at some charge differed by over 0.1 eV, so the other charges and the levels are less sure. On 67 bindings in 14 semiconductors, r²SCAN in VASP differed by 0.024 eV (2%) on average, and at most by 0.18 eV (43%), for Cu in InP. That leaves out five in which VASP ended in another spin state, and those in which it gave no value. In 58 tests of r²SCAN, PBEsol and RPBE on small cells, these settings gave forces within 0.5% of those at 600 eV with the default cores.", "doubts": ["Some of these results are doubtful; see the notes after them."], "charge": {"at_the_core": 0, "in_the_perfect_crystal": 0}, "binding_energy_eV": {"r²SCAN": 0.4, "HSE06": 0.4, "dielectric-dependent r²SCAN hybrid": 0.4}, "agreement": "All find attraction. They span 0.00 eV, or 0% of their mean size.", "by_charge": {"+2": {"r²SCAN at the core": "4 Ga at 2.45–2.55 Å, 0.0 μB, but not stable while the clean core is neutral, so the core itself may hold these carriers", "r²SCAN in the perfect crystal": "leaves holes in a band"}, "+1": {"r²SCAN at the core": "4 Ga at 2.44–2.55 Å, 1.0 μB, but not stable while the clean core is neutral, so the core itself may hold these carriers", "r²SCAN in the perfect crystal": "not calculated"}, "0": {"r²SCAN at the core": "4 Ga at 2.49–2.67 Å, 0.0 μB", "r²SCAN in the perfect crystal": "4 Ga at 2.42 Å, 0.0 μB", "binding_eV": {"r²SCAN": 0.4, "HSE06": 0.4}}, "−2": {"r²SCAN at the core": "leaves electrons in a band", "r²SCAN in the perfect crystal": "leaves electrons in a band"}}, "charge_levels": {"about": "Transitions between the charges that count, in eV above the perfect crystal's valence edge, so with no shallow, hydrogen-like ones. HSE06 has only the charges that r²SCAN makes stable in or near its gap, at the core or in the crystal. The core's are given only within the window in which the clean core stays neutral, as judged by the clean array's bands and by opening a bond to trap two carriers.", "r²SCAN": {"crystal's_gap": 1.85, "in_the_perfect_crystal": "none found", "window": [0.34, 1.14], "at_the_core": "none found", "binding_eV_with_the_Fermi_level_at_the_window's_ends": [0.4, 0.4]}, "HSE06": {"crystal's_gap": 2.23, "in_the_perfect_crystal": "none found", "window": [0.5, 1.59], "at_the_core": "none found", "binding_eV_with_the_Fermi_level_at_the_window's_ends": [0.4, 0.4]}}, "by_place": {"about": "r²SCAN's binding at each unlike place that it relaxed, with the charge 0 there and in the perfect crystal. ", "columns": ["x from the core's middle (Å)", "y", "the clean site's volume (% over the crystal's)", "nearest atoms", "binding (eV)"], "rows": [[0.0, 2.4, 24.3, "4 Ga at 2.49–2.67 Å", 0.4], [-4.2, 2.8, 4.7, "4 Ga at 2.44–2.54 Å", 0.14], [2.8, 0.0, 2.2, "4 Ga at 2.38–2.54 Å", 0.07], [9.5, -8.2, -0.1, "4 Ga at 2.40–2.44 Å", 0.0, "between the dislocations"], [0.0, -5.7, -7.2, "4 Ga at 2.35–2.38 Å", -0.21]]}, "structures_in_r²SCAN": {"about": "Of the main states. Atoms are given in Å from the guest, with z along the line, and at the core y normal to {001}. The crystal's nearest neighbours are 2.36 Å apart. A Löwdin charge depends on its basis, and suits only a comparison of the two places.", "clean_core": {"period_ang": 3.86, "in_7.71_ang_of_line": {"rings_of_3_4_5_or_7_atoms": {"5": 4, "7": 4}, "atoms_without_their_four_usual_neighbours": {"Ga bonded to 1 Ga and 3 P": 4}}, "shortest_and_longest_bonds_ang": {"Ga–P": [2.27, 2.62], "Ga–Ga": [2.42, 2.42]}, "least_and_greatest_bond_angle_deg": [99, 133]}, "at_the_core": {"ang_from_the_core's_middle": 2.4, "side": "away from the extra half-plane (stretched)", "clean_site's_Voronoi_volume_percent_over_the_crystal's": 24.3, "clean_site's_neighbours": {"Ga": 4}, "electron's_potential_energy_at_the_clean_site_over_the_far_atoms'_eV": -0.1, "nearest_atoms": "4 Ga at 2.49–2.67 Å", "ang_off_its_site": 0.03, "host_atoms_that_moved_over_0.3_bonds": 0, "Lowdin_charge_e": -0.07, "moment_added_to_the_cell_muB": 0.0, "atoms": ["As 0.00 0.00 0.00", "Ga 0.00 1.53 -1.97", "Ga 0.00 1.53 1.97", "Ga -2.41 -1.15 0.00", "Ga 2.41 -1.15 0.00", "P 0.00 0.04 -3.87", "P 0.00 0.04 3.87", "P -1.97 3.03 -1.93", "P 1.97 3.03 -1.93", "P -1.97 3.03 1.94", "P 1.97 3.03 1.94", "P -2.80 -2.45 -1.94", "P 2.80 -2.45 -1.94", "P 2.80 -2.45 1.94", "P -2.80 -2.45 1.94"]}, "in_the_perfect_crystal": {"nearest_atoms": "4 Ga at 2.42 Å", "ang_off_its_site": 0.0, "host_atoms_that_moved_over_0.3_bonds": 0, "Lowdin_charge_e": -0.06, "moment_added_to_the_cell_muB": 0.0, "relaxation_volume_from_the_cell's_pressure_ang3": 4.7, "atoms": ["As 0.00 0.00 0.00", "Ga -1.14 0.81 -1.98", "Ga -1.14 0.81 1.98", "Ga 0.00 -2.42 0.00", "Ga 2.29 0.81 0.00", "P 0.00 0.00 3.87", "P 0.00 0.00 -3.87", "P 1.12 -3.16 1.94", "P 3.36 0.00 1.94", "P 1.12 -3.16 -1.94", "P 2.24 3.16 0.00", "P -2.24 -3.16 0.00", "P -1.12 3.16 1.94", "P -1.12 3.16 -1.94", "P -3.36 0.00 -1.94", "P -3.36 0.00 1.94", "P 3.36 0.00 -1.94"]}}, "notes_on_the_results": {"doubts": ["So whatever happens over about 5 Å from a core may owe more to the cell than to a lone dislocation."]}, "run_times": ["r²SCAN relaxation of the host alone in the dipole's cell, with a search for lower electronic states, in our DFT code (560 atoms): 37 s on one H200.", "a search of a defect's sites and shapes, with the learned potential PET-MAD, 2 runs (560 to 576 atoms): 169 to 198 s each on 16 vCPUs (AMD EPYC).", "r²SCAN relaxation of the defect in the dipole's cell, with a search for lower electronic states, in our DFT code, 12 runs (560 atoms): 41 to 88 s each on one H200.", "relaxations with a learned potential, and not DFT, 7 runs (560 to 576 atoms): 5 to 10 s each on one shared H100.", "r²SCAN relaxation of the host after the guest has left, in the dipole's cell, with a search for lower electronic states, in our DFT code (560 atoms): 56 s on one H100.", "HSE06 single point of the defect in the dipole's cell, with a search for lower electronic states, in our DFT code, 3 runs (560 atoms): 95 to 102 s each on one H200.", "HSE06 single point of the host alone in the dipole's cell, with a search for lower electronic states, in our DFT code (560 atoms): 84 s on one H200.", "r²SCAN relaxation of carriers that the clean core traps, in the dipole's cell, with a search for lower electronic states, in our DFT code (560 atoms): 41 s on one H200.", "HSE06 single point of carriers that the clean core traps, in the dipole's cell, with a search for lower electronic states, in our DFT code (560 atoms): 81 s on one H100.", "r²SCAN relaxation of carriers that the clean core traps, in the dipole's cell, with a search for lower electronic states, in our DFT code (560 atoms): 63 s on one H100.", "dielectric-dependent r²SCAN hybrid single point of the defect in the dipole's cell, with a search for lower electronic states, in our DFT code (560 atoms): 132 s on one H100.", "dielectric-dependent r²SCAN hybrid single point of the host alone in the dipole's cell, with a search for lower electronic states, in our DFT code (560 atoms): 104 s on one H200.", "r²SCAN relaxation of the host alone in the perfect supercell, with a search for lower electronic states, in our DFT code (576 atoms): 35 s on one H200.", "r²SCAN relaxation of the defect in the perfect supercell, with a search for lower electronic states, in our DFT code (576 atoms): 50 s on one H100.", "r²SCAN relaxation of the defect in the perfect supercell, with a search for lower electronic states, in our DFT code, 2 runs (576 atoms): 55 to 65 s each on one H200.", "HSE06 single point of the defect in the perfect supercell, with a search for lower electronic states, in our DFT code (576 atoms): 106 s on one H200.", "HSE06 single point of the host alone in the perfect supercell, with a search for lower electronic states, in our DFT code (576 atoms): 79 s on one H200.", "dielectric-dependent r²SCAN hybrid single point of the defect in the perfect supercell, with a search for lower electronic states, in our DFT code (576 atoms): 137 s on one H100.", "dielectric-dependent r²SCAN hybrid single point of the host alone in the perfect supercell, with a search for lower electronic states, in our DFT code (576 atoms): 112 s on one H200."]}